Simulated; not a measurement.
{"formula": "HoTiGe", "space_group": "P4/nmm", "property": "a calculation that gave no result", "of": {"calculation": "the spins' linear response", "settings": {"transition": "Curie", "functional": "r2SCAN"}}, "method": {"name": "the spins' linear response, for the crystal as relaxed in r²SCAN", "program": "our DFT code"}, "notes": ["The remaining notes are on the crystal's structure and ground state.", "Ho is calculated as trivalent, with its 4f electrons held in the core, so their moment and levels are left out. Its PAW file is pslibrary's, regenerated with an added f projector that was set by agreement with VASP.", "r²SCAN can give a metal moments that are too large, or that the real one lacks, and can choose the wrong order."], "caution": "The crystal's structure or ground state is in some doubt; see the notes after the results.", "structure": {"origin_choice": 2, "cell": {"a": 4.024, "c": 7.67}, "sites": [["Ho", "2c", 0.25, 0.25, 0.3476], ["Ti", "2a", 0.75, 0.25, 0], ["Ge", "2c", 0.25, 0.25, 0.7555]], "relaxed_in": "r²SCAN", "starting_structure": "a measured one from the Crystallography Open Database"}, "ground_state": {"method": "r²SCAN", "program": "our DFT code", "energy_above_hull_meV_per_atom": 0, "magnetic_order_without_4f_moments": "ferromagnetic"}, "notes_on_the_results": {"notes": ["The calculation in r²SCAN gave no ordering temperature. The response couldn't be completed, as happens where a moment dies on the finer mesh or the state is unstable, so there are no values.", "The remaining notes are on the crystal's structure and ground state.", "Learned potentials relaxed some other structures of this formula and put them higher, and DFT didn't calculate them, so one may still be lower.", "A non-collinear magnetic order, of which none was calculated, is likely to be lower."]}, "run_times": {"this_calculation": ["Our DFT code, r²SCAN single point (6 atoms, 128 k-points, spin-polarised, light settings): 10 s on 4 vCPUs (AMD EPYC).", "Our DFT code, r²SCAN single point with exchange couplings, stopped by an error (6 atoms, 864 k-points, spin-polarised): 95 s on 16 vCPUs (AMD EPYC).", "Together these used 26 vCPU-minutes."]}}